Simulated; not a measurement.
{"formula": "Ba8As3PBr4", "space_group": "R-3m", "property": "relaxed structure and formation energy", "method": {"name": "r²SCAN+rVV10", "program": "dft"}, "notes": ["A learned potential took the relaxation's first steps, and DFT finished it. No distortion of lower symmetry was looked for, except any that an order of spins or orbitals brings, so the crystal may be unstable against one.", "The hull is built from a list of measured and predicted phases of these elements, in the same method. Most of those were relaxed by a learned potential and then loosely by DFT, which in a few left the potential's cell as it was.", "A label such as Ba1 counts that element's sites, in the structure's order.", "Our list of phases has no other structure of this formula, so none was compared.", "The gap in r²SCAN+rVV10 is typically 20 to 30% too narrow, by our tests."], "caution": "Some of these results are doubtful; see the notes after them.", "values": {"formation_energy_eV_per_atom": -1.881, "energy_above_hull_meV_per_atom": 1, "cohesive_energy_eV_per_atom": 4.16, "band_gap_eV": 1.34, "density_g_per_cm3": 4.6, "volume_Å3_per_atom": 37.76, "magnetic_order": "none", "dimensions_of_bonding": 3, "is_polar": false, "nearest_neighbours_Å": {"Ba–P": 3.2, "Ba–As": 3.23, "Ba–Br": 3.49}, "neighbours": {"Ba1": "3 As at 3.23 Å and 3 Br at 3.49 Å [BaAs₃Br₃ octahedron, angles 85 to 95°]", "Ba2": "1 P at 3.20 Å, 2 As at 3.23 Å and 3 Br (2 at 3.49 and 1 at 3.52 Å) [BaPAs₂Br₃ octahedron, angles 85 to 95°]", "As": "6 Ba at 3.23 Å", "P": "6 Ba at 3.20 Å", "Br1": "6 Ba at 3.52 Å", "Br2": "6 Ba at 3.49 Å"}, "lowest_mixture_of_other_formulas": [{"formula": "Ba2AsBr", "space_group": "R-3m", "share_of_atoms": 0.75, "formation_energy_eV_per_atom": -1.892, "structure_is_from": "OQMD"}, {"formula": "Ba2PBr", "space_group": "R-3m", "share_of_atoms": 0.25, "formation_energy_eV_per_atom": -1.852, "structure_is_by_analogy": true}], "energy_above_that_mixture_meV_per_atom": 1}, "structure": {"cell": {"a": 9.477, "c": 23.3}, "sites": [["Ba", "6c", 0, 0, 0.2401], ["Ba", "18h", 0.165, 0.835, 0.5729], ["As", "9d", 0.5, 0, 0.5], ["P", "3b", 0, 0, 0.5], ["Br", "3a", 0, 0, 0], ["Br", "9e", 0.5, 0, 0]], "relaxed_in": "r²SCAN+rVV10", "before_relaxation": {"source": "a calculated one from the Alexandria database", "space_group": "R-3m", "cell": {"a": 9.553, "c": 24.011}, "sites": [["Ba", "6c", 0, 0, 0.2393], ["Ba", "18h", 0.1644, 0.8356, 0.5717], ["As", "9d", 0.5, 0, 0.5], ["P", "3b", 0, 0, 0.5], ["Br", "3a", 0, 0, 0], ["Br", "9e", 0.5, 0, 0]]}}, "notes_on_the_results": {"notes": ["Through its 3 As and 3 Br, Ba1 shares edges with 12 Ba, and corners with 6 Ba (Ba–As/Br–Ba 180°). Through its 2 As, 1 P and 3 Br, Ba2 shares edges with 12 Ba, and corners with 6 Ba (Ba–P/As/Br–Ba 180°).", "The formation energy is relative to bcc Ba, grey As, black P (measured enthalpies usually start from red P or else from white P, which lies higher) and solid Br₂.", "No moments survive from a start with parallel spins.", "Whether the band gap is direct is left open, since the calculated cell is nearly 4 copies of a smaller one, whose bands it folds together."], "on_the_method": {"known_error": "On compounds with a large volume per atom in our tests, it missed measured formation enthalpies by 0.06 eV per atom and volumes by 1.7% on average. Its competing phases and elements may have used any of our builds. Put on one zero, their energies agreed within 0.13 meV per atom in nine of ten, but about one magnetic run in fifty ended in another state."}}, "run_times": {"relaxation_and_ground_state": ["The learned potential PET-MAD, first guess at the structure, which DFT may not use (16 atoms): 13 s on 4 vCPUs (AMD EPYC).", "r²SCAN+rVV10 single point (16 atoms, 16 k-points, spin-polarised): 21 s on 4 vCPUs (Intel Xeon).", "r²SCAN+rVV10 relaxation, 2 runs (16 atoms): 7 s (16 k-points, 6 steps) and 12 s (4×4×4 k-mesh, 2 steps) on 16 vCPUs (Intel Xeon).", "r²SCAN+rVV10 single point with band energies (16 atoms, 16 k-points, bands at 26 k-points): 9 s on 16 vCPUs (Intel Xeon).", "r²SCAN+rVV10 single point with band energies (16 atoms, 16 k-points, bands at 3 k-points): 13 s on 4 vCPUs (Intel Xeon).", "Together these used 11 vCPU-minutes."]}}